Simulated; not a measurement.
{"formula": "Bi16O25", "space_group": "I-42m", "property": "dielectric response", "method": {"name": "PBEsol perturbation theory, at 0 K, in its magnetic order", "program": "dft", "known_error": "In our tests of PBEsol on magnetic insulators, nearly all with a U, the electronic permittivity was typically 17% above the measured one (17 crystals, whose mean errors ran from 5 to 40%), and the static one typically 15% off, mostly too high, and at worst by about 43% (19, many measured at room temperature)."}, "notes": ["The remaining notes are on the crystal's structure and ground state.", "Where the moments lie on non-metals, the gap in r²SCAN can be far narrower than a hybrid functional's.", "r²SCAN can choose the wrong magnetic order, or give one to a crystal that really has none."], "caution": "The crystal's structure or ground state is in some doubt; see the notes after the results.", "values": {"static_permittivity": null, "electronic_permittivity": null, "ionic_permittivity": null, "refractive_index": null, "principal_refractive_indices": null, "birefringence": null, "reflectance_below_the_gap": null, "electronic_polarisability_Å3_per_formula_unit": null, "static_permittivity_tensor": null, "electronic_permittivity_tensor": null, "born_charges_e": null, "infrared_active_frequencies_cm-1": null, "permittivity_that_each_adds": null, "other_optical_frequencies_cm-1": null, "highest_polar_longitudinal_frequency_cm-1": null}, "structure": {"cell": {"a": 11.036, "c": 11.213}, "sites": [["Bi", "8i", 0.124, 0.124, 0.3741], ["Bi", "8i", 0.1313, 0.1313, 0.8849], ["Bi", "16j", 0.1287, 0.371, 0.6296], ["O", "2a", 0, 0, 0], ["O", "8f", 0.2968, 0, 0], ["O", "8g", 0.3009, 0, 0.5], ["O", "8i", 0.2444, 0.2444, 0.2941], ["O", "8i", 0.2465, 0.2465, 0.5483], ["O", "16j", 0.0017, 0.1992, 0.7547]], "relaxed_in": "r²SCAN", "starting_structure": "a calculated one from the Materials Project"}, "ground_state": {"method": "r²SCAN", "program": "dft", "energy_above_hull_meV_per_atom": 45, "magnetic_order": "ferromagnetic"}, "notes_on_the_results": {"notes": ["In r²SCAN the gap is under 0.3 eV, so the crystal was relaxed again in PBEsol. These results are for that crystal, and the structure that is given is the one from which it began. The new cell is 2.8% smaller, and its gap on the k-mesh is 0.11 eV.", "The numbers that follow are only as calculated, and are too unsure to count as results. In PBEsol the gap is only 0.10 eV, just under our limit of 0.1 eV, below which the response to a field may not be converged.", "Electronic permittivity ε∞, with the ions held: 14.78 in the plane of a and b and 10.14 along c, with a mean of 13.23. Well below the gap and above the vibrations, the mean gives a refractive index of 3.638, and the birefringence is 0.660, with the lower index for a field along c. The least direct gap is only 0.14 eV in PBEsol, whose gaps are usually too narrow, and spin–orbit coupling is left out, so the electronic permittivity and the figures that follow from it may be far off.", "Born charges in e, as means over directions, with their range over an element's sites: Bi +3.73 to +4.72, O −3.47 to +2.51.", "The static permittivity is too unsure to count as a result. A vibration at Γ is imaginary, at 261i cm⁻¹, so in PBEsol the crystal would distort, unless zero-point motion or heat holds it. The ions' response holds only at a minimum. Moving the atoms along the vibration at 261i cm⁻¹ would lower the space group to Cm or C2, or further, depending on how its components are combined. From the electrons and the real vibrations alone, the static permittivity would be 91.7 in the plane of a and b and 38.5 along c, with a mean of 74.0. That leaves out a polar vibration that came out imaginary or at zero, so a real crystal's value may be far higher for a field along that vibration's dipole.", "Optical vibrations at Γ, without the longitudinal shift, run from 261i to 616 cm⁻¹, and number 120. Other imaginary ones lie at 34i and 13i cm⁻¹. The lowest optical vibration's kinetic energy is 97% O, and the highest one's 97% O. With the field that a long polar wave brings, the polar vibrations reach 591 cm⁻¹ at most, so the highest frequency is still the 616 of one that isn't polar.", "By site, the lowest vibration's kinetic energy is 56% O1, 19% O2 and 10% O6.", "The remaining notes are on the crystal's structure and ground state.", "The ground state's band edges weren't searched for again with spin–orbit coupling, so its gap with that may be too wide."]}, "run_times": {"this_property": ["PBEsol single point (41 atoms, 16 k-points, spin-polarised): 32 s on 4 vCPUs (AMD EPYC).", "PBEsol single point (41 atoms, 4×4×4 k-mesh, spin-polarised): 22 s on 16 vCPUs (AMD EPYC).", "PBEsol relaxation, 2 runs (41 atoms, spin-polarised): 34 s (4×4×4 k-mesh, 2 steps) and 44 s (3×3×3 k-mesh, 8 steps) on 16 vCPUs (AMD EPYC).", "PBEsol single point with band energies, 2 runs (41 atoms, 4×4×4 k-mesh, spin-polarised): 27 s (bands at 15 k-points) and 52 s (bands at 37 k-points) on 16 vCPUs (AMD EPYC).", "PBEsol DFPT Γ-point phonons, permittivity and Born charges with their ground state (41 atoms, 4×4×4 k-mesh, 8×8×8 k-mesh for the field's response in a reduced basis, spin-polarised): 2.2 h on 32 vCPUs (Intel Xeon).", "PBEsol DFPT permittivity and Born charges with their ground state (41 atoms, 256 k-points, further k-points of its own for the field's response, spin-polarised): 11 min on 16 vCPUs (AMD EPYC).", "Together these used 75 vCPU-hours."]}}